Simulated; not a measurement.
{"formula": "Hf2ON2", "space_group": "P1", "property": "Bader charges", "method": {"name": "r²SCAN, with Bader's analysis of the density", "program": "our DFT code", "known_error": "In our tests on over 100 crystals, our DFT code's and VASP's mean charges of an element differed by 0.01 e in the median, and by about 0.3 e at most, in perchlorates, where our DFT code's match a calculation with all the electrons."}, "notes": ["Sites are numbered by element in the order of the structure's list, and are given only where an element's atoms differ by 0.05 e or more.", "A Bader charge is not an oxidation state: in a salt it's usually smaller, and in an alloy it also counts how the atoms share the space.", "Our own script averages the atoms' charges, and gives any maximum of the density on a bond between two like atoms of a non-metal or metalloid to those atoms.", "The values leave out spin–orbit coupling.", "The remaining notes are on the crystal's structure and ground state.", "The gap in r²SCAN is typically 20 to 30% too narrow, by our tests."], "values": {"mean_charges_e": {"Hf": 2.51, "O": -1.42, "N": -1.8}, "charges_of_unlike_sites_e": {"Hf1": 2.5, "Hf2": 2.48, "Hf3": 2.5, "Hf4": 2.51, "Hf5": 2.52, "Hf6": 2.52, "Hf7": 2.49, "Hf8": 2.5, "Hf9": 2.5, "Hf10": 2.56, "Hf11": 2.55, "Hf12": 2.52, "Hf13": 2.5, "Hf14": 2.51, "Hf15": 2.54, "Hf16": 2.51}, "mean_basin_volumes_Å3": {"Hf": 10.7, "O": 13.0, "N": 14.5}}, "structure": {"cell": {"a": 8.689, "b": 8.705, "c": 8.704, "alpha": 109.6, "beta": 109.45, "gamma": 109.24}, "sites": [["Hf", "1a", 0, 0, 0], ["Hf", "1a", 0.0036, 0.509, 0.5024], ["Hf", "1a", 0.0485, 0.2622, 0.7332], ["Hf", "1a", 0.2193, 0.4714, 0.1884], ["Hf", "1a", 0.2426, 0.21, 0.4716], ["Hf", "1a", 0.2614, 0.7278, 0.9696], ["Hf", "1a", 0.2842, 0.9717, 0.7633], ["Hf", "1a", 0.4716, 0.1842, 0.2251], ["Hf", "1a", 0.4976, 0.427, 0.9391], ["Hf", "1a", 0.5028, 0.9376, 0.4332], ["Hf", "1a", 0.5329, 0.755, 0.7152], ["Hf", "1a", 0.7135, 0.4679, 0.6879], ["Hf", "1a", 0.7543, 0.712, 0.4826], ["Hf", "1a", 0.7638, 0.2411, 0.983], ["Hf", "1a", 0.7929, 0.9817, 0.2628], ["Hf", "1a", 0.966, 0.6921, 0.2267], ["O", "1a", 0.2181, 0.737, 0.2147], ["O", "1a", 0.2675, 0.2728, 0.2509], ["O", "1a", 0.4764, 0.4942, 0.7071], ["O", "1a", 0.5198, 0.995, 0.7045], ["O", "1a", 0.7063, 0.6915, 0.2039], ["O", "1a", 0.7351, 0.9845, 0.0087], ["O", "1a", 0.7841, 0.9939, 0.5165], ["O", "1a", 0.9798, 0.4867, 0.7519], ["N", "1a", 0.0088, 0.2545, 0.4631], ["N", "1a", 0.023, 0.7732, 0.5079], ["N", "1a", 0.0232, 0.9498, 0.2317], ["N", "1a", 0.2067, 0.9504, 0.9643], ["N", "1a", 0.2442, 0.1803, 0.7019], ["N", "1a", 0.2885, 0.71, 0.7361], ["N", "1a", 0.2988, 0.4987, 0.9874], ["N", "1a", 0.4777, 0.6789, 0.4401], ["N", "1a", 0.4879, 0.1847, 0.4888], ["N", "1a", 0.5248, 0.9567, 0.2013], ["N", "1a", 0.5279, 0.2348, 0.0209], ["N", "1a", 0.7202, 0.4496, 0.4306], ["N", "1a", 0.7634, 0.4649, 0.9413], ["N", "1a", 0.7921, 0.7531, 0.7483], ["N", "1a", 0.9758, 0.2032, 0.9232], ["N", "1a", 0.9959, 0.4529, 0.2464]], "relaxed_in": "r²SCAN", "starting_structure": "a calculated one from the Materials Project"}, "ground_state": {"method": "r²SCAN", "program": "our DFT code", "energy_above_hull_meV_per_atom": 0, "magnetic_order": "none"}, "run_times": {"this_property": ["Our DFT code, r²SCAN single point with Bader charges (40 atoms, 96 k-points): 2.0 min on 16 vCPUs (AMD EPYC)."]}}